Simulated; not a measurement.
{"formula": "Ag2PbSiS4", "space_group": "I222", "property": "refractive index and optical absorption", "method": {"name": "r²SCAN by independent particles, moved to HSE06's gap, without excitons, local fields, phonons or spin–orbit coupling", "program": "dft", "known_error": "In our test on PbTe, whose gap spin–orbit coupling nearly closes, this method falsely made it a solar cell of 28% efficiency."}, "notes": ["If p, d or f levels of Pb form a band edge, spin–orbit coupling mixes them, which can brighten a weak or forbidden transition, though not one that parity forbids, and can shrink the spread between polarisations.", "The onsets share the error of HSE06's gap. In our tests on 56 compounds of Tl, Pb or Bi, HSE06 without spin–orbit coupling missed the measured gap by 0.5 eV on average, and was usually too wide.", "Coordinates of k are in the reciprocal axes of the conventional cell.", "The remaining notes are on the crystal's structure and ground state.", "The ground state's two gaps alone don't show whether spin–orbit coupling has inverted the bands.", "r²SCAN puts Cu's and Ag's filled d levels too high, so such a compound's gap is typically 0.6 to 1.1 eV too narrow, and can close.", "With spin–orbit coupling a gap in r²SCAN is usually too narrow, unless the bands are inverted, so it needn't be nearer the real one than the gap without."], "caution": "Some of these results are doubtful; see the notes after them.", "structure": {"cell": {"a": 6.786, "b": 6.902, "c": 7.484}, "sites": [["Ag", "4i", 0, 0, 0.2983], ["Pb", "2b", 0.5, 0, 0], ["Si", "2d", 0, 0.5, 0], ["S", "8k", 0.1814, 0.3196, 0.8371]], "relaxed_in": "r²SCAN", "starting_structure": "a calculated one, made by putting other elements into a structure from the Materials Project or the Crystallography Open Database and relaxing it with the learned potential PET-OMat"}, "values": {"refractive_index_at_long_wavelengths": 2.71, "electronic_permittivity": 7.36, "refractive_index_at_589_nm": 2.99, "refractive_index_at_589_nm_by_polarisation": {"along a": 2.95, "along b": 2.9, "along c": 3.1}, "birefringence_at_long_wavelengths": 0.042, "birefringence_at_589_nm": 0.204, "abbe_number": null, "onset_of_direct_absorption_at_1_per_μm_eV": 1.8, "onset_above_band_gap_eV": 0.45, "onset_of_direct_absorption_at_10_per_μm_eV": 3.1, "direct_absorption_at_589_nm_per_μm": 2.6, "efficiency_of_an_ideal_solar_cell_0.5_μm_thick_by_direct_absorption_percent": 19.0}, "ground_state": {"method": "r²SCAN", "program": "dft", "energy_above_hull_meV_per_atom": 11, "magnetic_order": "none"}, "notes_on_the_results": {"notes": ["Spin–orbit coupling takes much of HSE06's gap, so this spectrum, which lacks it, may be far from the real one.", "Every transition is moved up by 0.52 eV, which makes the least direct gap 1.68 eV, as in HSE06. The band gap in HSE06 is 1.35 eV, and without phonons nothing is absorbed between the two.", "The transition across r²SCAN's least direct gap, at the zone-boundary point k = (0, 0, 1), is weak: its Kane energy 2|p|²/m is 0.22 eV, as a mean over polarisations (0.00 along a, 0.65 along b and 0.00 along c). The first transition at that point whose mean Kane energy is 1 eV or more lies 1.76 eV higher.", "Some polarisation reaches 1 per μm at 1.71 eV, and at 1.93 eV all of them do, a spread of 0.23 eV. By axis, it is first reached at 1.79 eV along a, 1.71 eV along b and 1.93 eV along c.", "Up to 9 eV, the mean ε₂, smoothed by 0.1 eV, has peaks of 11 at 4.4 eV and 11 at 5.7 eV.", "Light of 589 nm lies above the direct gap, so the index there is the real part of a complex one, which we haven't tested and which can change fast with the wavelength. The mean index rises by 0.0952 from 656 to 486 nm, for an Abbe number of 20.9, which doesn't count, since the crystal absorbs at or near those wavelengths.", "Sunlight (AM1.5G) offers 34.6 mA/cm² above the band gap of 1.35 eV, of which a film 500 nm thick on a mirror, with no reflection at its front, absorbs 19.8 by direct transitions. With only the radiative loss of a perfect absorber with that gap, a film's efficiency would be 19.0%. With so indirect a gap a real film also absorbs with a phonon's help, as silicon does, and could be far more efficient.", "Spin–orbit coupling, which is left out, narrows the least direct gap by 0.95 eV, and may move the onsets by as much. The absorption at 589 nm could then be much stronger. A solar cell's efficiency could be far from this one.", "The remaining notes are on the crystal's structure and ground state.", "Another structure of this formula, one from OQMD in space group Ama2, lies 9 meV per atom below the crystal."]}, "run_times": {"this_property": ["HSE06 single point with band energies (8 atoms, 96 k-points, bands at 4 k-points): 24 s on 16 vCPUs (Intel Xeon).", "HSE06 single point (8 atoms, 96 k-points): 17 s on 16 vCPUs (Intel Xeon).", "r²SCAN single point with independent-particle optics (8 atoms, 192 k-points, 48-point k-mesh for the optics, 74 bands, k·p interpolation between the k-points): 35 s on 4 vCPUs (Intel Xeon).", "r²SCAN single point with independent-particle optics (8 atoms, 192 k-points, 1 k-point for the optics, 13 empty bands): 18 s on 4 vCPUs (Intel Xeon).", "Together these used 14 vCPU-minutes."]}}